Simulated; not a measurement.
{"formula": "NiRhCuZn", "space_group": "F-43m", "property": "vacancy", "of": {"defect": "Rh vacancy", "charge": 0}, "method": {"name": "r²SCAN supercell, relaxed in a fixed cell", "program": "dft", "known_error": "In 25 pure metals the vacancy's energy was 0.3 eV from the measured one on average and up to 1.1 eV off; no alloy or metallic compound was checked, and of magnetic compounds only two oxides, whose O vacancies were 0.3 and 0.9 eV too high."}, "notes": ["It is in a ferromagnetic supercell of 64 atoms that repeats every 10.1 Å.", "In the compound the chemical potential of Rh is at most its element's, and wherever it is lower, the vacancy costs less by as much.", "The remaining notes are on the crystal's structure and ground state.", "r²SCAN can give a metal moments that are too large, or that the real one lacks, and can choose the wrong order."], "values": {"formation_energy_with_its_atom_put_in_its_element_eV": 0.38, "the_same_with_no_atom_moved_eV": 1.15, "element_as": "fcc Rh (space group Fm-3m)", "change_of_net_moment_muB": -0.8}, "structure": {"cell": {"a": 5.808}, "sites": [["Ni", "4a", 0, 0, 0], ["Rh", "4b", 0.5, 0.5, 0.5], ["Cu", "4c", 0.25, 0.25, 0.25], ["Zn", "4d", 0.75, 0.75, 0.75]], "relaxed_in": "r²SCAN", "starting_structure": "a calculated one from the Alexandria database"}, "ground_state": {"method": "r²SCAN", "program": "dft", "energy_above_hull_meV_per_atom": 102, "magnetic_order": "ferromagnetic"}, "notes_on_the_results": {"notes": ["Relaxing moves the nearest atoms: 4 Cu by 0.24 Å inwards; 4 Zn by 0.25 Å inwards; 6 Ni by 0.11 Å outwards.", "A learned potential (PET-OMat) gave DFT its first guess, and found no other low minimum by pushing the atoms around this vacancy."]}, "run_times": {"this_property": ["The learned potential PET-OMat, relaxations of a supercell with a vacancy (63 atoms, 1 defect position): 49 s on 16 vCPUs (AMD EPYC).", "r²SCAN relaxation in a fixed cell, 2 runs (3×3×3 k-mesh, spin-polarised): 75 s (63 atoms, 3 steps) and 80 s (64 atoms, 4 steps) on 16 vCPUs (Intel Xeon).", "r²SCAN single point, 2 runs (4 atoms, spin-polarised): 12 s (432 k-points) and 32 s (3,456 k-points) on 4 vCPUs (Intel Xeon).", "r²SCAN single point, 2 runs (63 atoms, spin-polarised): 60 s (3×3×3 k-mesh) and 4.6 min (6×6×6 k-mesh) on 16 vCPUs (Intel Xeon).", "Together these used 2.4 vCPU-hours.", "Its runs, timed or not, include those on the perfect crystal, but not any shared ones behind its element's energy."]}}